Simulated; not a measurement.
{"formula": "SmCrO3", "space_group": "Pnma", "property": "relaxed structure and ground state", "method": {"name": "vdW-DF3-opt2", "program": "VASP 6.6.1", "in_general": "The crystal is relaxed with density functional theory in VASP, a plane-wave PAW code, using vdW-DF3-opt2, a nonlocal van der Waals functional, with spin. DFT starts from a learned potential's guess (PET-MAD or PET-OMat) where that lies near the starting structure, and from the starting structure too where the guess goes far. A few collinear magnetic orders are tried wherever a moment survives, and the relaxation keeps the starting symmetry unless such an order lowers it. All this is at 0 K, for perfectly ordered crystals, without zero-point energy, spin–orbit coupling or a Hubbard U. VASP gives the energies, forces and stresses, and our own optimiser moves the atoms and the cell, with the stress corrected for the finite cutoff.", "caveats": ["Sm's empty 4f level may really lie below the conduction band, and narrow the gap.", "Holding 4f in the core can leave false steps in formation energy against La and Lu, which keep it in the valence. We haven't measured them in vdW-DF3-opt2. A frozen 4f shell overstates the lanthanides' contraction. In our r²SCAN tests against measured cells, insulators' volumes were typically 2% too large with Pr or Nd and 1 to 2% too small with Dy to Tm, against 0.5% too large with Y, La or Lu.", "This functional's exchange is a GGA's, which makes a magnetic insulator's gap far too narrow, or closes it. In our test rev-vdW-DF2 gave NiCl₂ 1.0 eV, where HSE06 gave 4.2.", "Our PAW files hold the 4f electrons of Sm in the core, as those of a trivalent ion, so its 4f moments and levels are left out unless a method treats that shell by name."]}, "notes": ["Sm is calculated as trivalent, with its 4f electrons held in the core, so their moment and levels are left out.", "This functional's exchange is a GGA's, which makes a magnetic insulator's gap far too narrow, or closes it. In our test rev-vdW-DF2 gave NiCl₂ 1.0 eV, where HSE06 gave 4.2."], "structure": {"cell": {"a": 5.528, "b": 7.617, "c": 5.322}, "sites": [["Sm", "4c", 0.0587, 0.25, 0.486], ["Cr", "4a", 0, 0, 0], ["O", "4c", 0.4778, 0.25, 0.5879], ["O", "8d", 0.2049, 0.5461, 0.7017]], "relaxed_in": "vdW-DF3-opt2", "starting_structure": "a calculated one from the Materials Project", "before_relaxation": {"space_group": "Pnma", "cell": {"a": 5.547, "b": 7.654, "c": 5.352}, "sites": [["Sm", "4c", 0.058, 0.25, 0.4856], ["Cr", "4a", 0, 0, 0], ["O", "4c", 0.474, 0.25, 0.5926], ["O", "8d", 0.2038, 0.5486, 0.7014]]}}, "values": {"volume_Å3_per_atom": 11.21, "density_g_per_cm3": 7.42, "formation_energy_eV_per_atom": -2.99, "band_gap_eV": 1.43, "least_direct_gap_eV": 1.45, "magnetic_order_without_4f_moments": "antiferromagnetic", "net_spin_moment_without_4f_moments_μB_per_formula_unit": 0.0, "largest_atomic_spin_moment_without_4f_moments_μB": 2.22}, "notes_on_the_results": {"notes": ["Relaxed SmCrO₃: space group Pnma, 20 atoms in the primitive cell, 11.21 Å³ per atom, 7.42 g/cm³", "Neighbours: Sm has 8 O at 2.31 to 2.66 Å [1 more O at 3.09 Å]. Cr has 6 O (2 at 1.96 and 4 at 1.98 Å) [CrO₆ octahedron]. O1 has 2 Cr at 1.96 Å (152° apart) and 2 Sm at 2.31 and 2.38 Å. O2 has 2 Cr at 1.98 Å (151° apart) and 3 Sm (1 at 2.35, 1 at 2.53 and 1 at 2.66 Å). The shortest Sm–Cr distance is 3.10 Å, Sm–Sm 3.74 Å and Cr–Cr 3.81 Å.", "Formation energy: −2.990 eV per atom, from rhombohedral Sm (space group R-3m), antiferromagnetic bcc Cr (space group Im-3m) and O₂ molecules.", "Holding 4f in the core can leave false steps in formation energy against La and Lu, which keep it in the valence. We haven't measured them in vdW-DF3-opt2. A frozen 4f shell overstates the lanthanides' contraction. In our r²SCAN tests against measured cells, insulators' volumes were typically 2% too large with Pr or Nd and 1 to 2% too small with Dy to Tm, against 0.5% too large with Y, La or Lu. Sm's empty 4f level may really lie below the conduction band, and narrow the gap.", "Magnetism: antiferromagnetic, with no net moment. Spins are opposed in all of the Cr–Cr pairs at 3.81 Å and in all at 3.84 Å. The spins form alternating (110) layers, 2.2 Å apart. The pairs that O bridges at over 140° are Cr–O–Cr at 3.81 Å (152°) and 3.84 Å (151°), all opposed. The moments within atomic spheres, whose radii are about 0.4 of each atom's shortest bond and so grow with it, are Cr ±2.22 μB. Sm's 4f moment is left out, since its 4f electrons are held in the core.", "This is the lowest state found from 18 collinear starts. On the structure relaxed from parallel spins, rougher runs with fewer k-points give the states these energies in meV per Cr, by the share of Cr–Cr pairs that are opposed: this order (all at 3.82 Å, all at 3.85 Å and none at 5.33 Å), −68; half at 3.82 Å, all at 3.85 Å and none at 5.33 Å, −56; all at 3.82 Å, half at 3.85 Å and all at 5.33 Å, −50; all at 3.82 Å, half at 3.85 Å and none at 5.33 Å, −47; parallel, 0. With each relaxed and with the full k-points, this state lies 74 meV per Cr below parallel spins. The list leaves out further states, from −47 up.", "Band gap (vdW-DF3-opt2): 1.43 eV, indirect, from the zone-boundary point k = (0.5, 0, 0.5) to Γ. The least direct gap is 1.45 eV, at Γ. Here k is in the reciprocal axes of the conventional cell."]}, "run_times": {"this_calculation": ["The learned potential PET-OMat, first guess at the structure, which DFT may not use (20 atoms): 10 s on 4 vCPUs (AMD EPYC).", "VASP, vdW-DF3-opt2 single point, 27 runs: from 33 s (20 atoms, 36 k-points, light settings) to 7.2 min (40 atoms, 24 k-points, spin-polarised, light settings) on 32 vCPUs, summing to 81 min.", "The learned potential PET-OMat, finite-difference Hessian to precondition DFT's relaxation, 3 runs: from 12 s (20 atoms) to 15 s (40 atoms) on 4 vCPUs (Intel Xeon), summing to 39 s.", "VASP, vdW-DF3-opt2 relaxation, 3 runs (spin-polarised): from 4.6 min (20 atoms, 24 k-points, 3 steps) to 13 min (40 atoms, 12 k-points, 4 steps) on 32 vCPUs, summing to 22 min.", "VASP, vdW-DF3-opt2 single point with band energies (20 atoms, 96 k-points, bands at 181 k-points, spin-polarised): 13 min on 32 vCPUs (Intel Xeon).", "Together these used 62 vCPU-hours."]}}